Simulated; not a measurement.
{"formula": "Ca2Mn2N3", "space_group": "C2/m", "property": "altermagnetism and spin splitting", "method": {"name": "r²SCAN", "program": "dft", "known_error": "Its classing of a given order agreed with a second analysis for all 137 antiferromagnets in our tests, so it is as sure as the calculated order and structure."}, "notes": ["These values belong to the calculated collinear order, which may well not be the real one, and another order would have others.", "In the calculated order, spins are opposed in all of the Mn–Mn pairs at 2.68 Å and in none at 3.25 Å. The real crystal's pattern can be another.", "The remaining notes are on the crystal's structure and ground state.", "r²SCAN can give a metal moments that are too large, or that the real one lacks, and can choose the wrong order."], "caution": "The crystal's structure or ground state is in some doubt; see the notes after the results.", "values": {"is_altermagnet": false, "largest_spin_moment_within_a_sphere_μB": 2.84}, "structure": {"cell": {"a": 10.729, "b": 3.254, "c": 5.572, "beta": 106.84}, "sites": [["Ca", "4i", 0.3859, 0, 0.6851], ["Mn", "4i", 0.1511, 0, 0.8863], ["N", "2a", 0, 0, 0], ["N", "4i", 0.2837, 0, 0.2407]], "relaxed_in": "r²SCAN", "starting_structure": "a calculated one, made by putting other elements into a structure from the Materials Project or the Crystallography Open Database and relaxing it with the learned potential PET-OMat"}, "ground_state": {"method": "r²SCAN", "program": "dft", "energy_above_hull_meV_per_atom": 10, "magnetic_order": "antiferromagnetic"}, "notes_on_the_results": {"notes": ["It isn't an altermagnet, since an inversion takes one spin's atoms to the other's, which makes the two spins' bands the same at every k-point. None of the orders that were searched is one.", "The remaining notes are on the crystal's structure and ground state.", "Without a U, r²SCAN may turn an insulating nitride with moments into a metal: in our tests HSE06 opened a gap of over 0.3 eV in 12 of 40 such metals."]}}